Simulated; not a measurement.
{"formula": "AgMnCr4S8", "space_group": "F-43m", "property": "band gap", "method": {"name": "HSE06, without phonons or spin–orbit coupling", "program": "dft", "known_error": "In our tests HSE06 and r²SCAN disagreed on which magnets are half-metals, as on Co₂MnSi and Co₂FeSi, and we have no test of one spin's gap against measurement."}, "notes": ["HSE06 exaggerates a metal's splitting of the spins, and can make a half-metal of one that really has no such gap, or no moments.", "The calculation keeps the crystal's symmetry, so it could miss a gap that needs orbitals or charges to order, or atoms to pair.", "The remaining notes are on the crystal's structure and ground state.", "Without a U, r²SCAN can turn an insulating sulfide or selenide with moments into a metal, as r²SCAN did GaV₄S₈ in our tests, though most such metals had no gap in HSE06 either.", "r²SCAN can give a metal moments that are too large, or that the real one lacks, and can choose the wrong order."], "caution": "The crystal's structure or ground state is in some doubt; see the notes after the results.", "values": {"band_gap_eV": 0.0, "gap_of_one_spin_eV": 2.73}, "structure": {"cell": {"a": 10.129}, "sites": [["Ag", "4a", 0, 0, 0], ["Mn", "4c", 0.25, 0.25, 0.25], ["Cr", "16e", 0.6267, 0.6267, 0.6267], ["S", "16e", 0.3855, 0.3855, 0.3855], ["S", "16e", 0.8611, 0.8611, 0.8611]], "relaxed_in": "r²SCAN", "starting_structure": "a calculated one, made by putting other elements into a structure from the Materials Project or the Crystallography Open Database and relaxing it with the learned potential PET-OMat"}, "ground_state": {"method": "r²SCAN", "program": "dft", "energy_above_hull_meV_per_atom": 0, "band_gap_eV": 0.0, "magnetic_order": "ferromagnetic"}, "notes_on_the_results": {"notes": ["It is a half-metal in HSE06: the minority spin has a gap of 2.73 eV, with the Fermi level about 0.3 eV above the gap's lower edge.", "In r²SCAN it is a half-metal too.", "The remaining notes are on the crystal's structure and ground state.", "The Mn ions lie on a symmetry axis and, by a rough count from the net moment, may have their d level partly filled, and no run started from a Jahn–Teller distortion that alternates from ion to ion. So r²SCAN could have missed a gap that needs such a distortion, or an order of the orbitals or charges.", "The ground state's Fermi level lies about 0.3 eV below a gap of about 1.1 eV, with 1 hole between them for every 14 atoms."]}, "run_times": {"this_property": ["HSE06 single point with band energies, 2 runs (14 atoms, 4×4×4 k-mesh, bands at 3 k-points, spin-polarised): 2.2 to 2.7 min each on 16 vCPUs (AMD EPYC).", "PBEsol+U single point, 6 runs (14 atoms, 2×2×2 k-mesh, spin-polarised): 7 to 12 s each on 4 vCPUs (AMD EPYC), summing to 60 s.", "PBEsol+U search for the lowest filling of the orbitals (14 atoms, 2×2×2 k-mesh, spin-polarised, light settings): 5 s on 4 vCPUs (AMD EPYC).", "Together these used 83 vCPU-minutes."]}}